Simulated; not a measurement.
{"formula": "Ca5Sn2As6", "space_group": "Pbam", "property": "surface energy and band edges", "of": {"face": "(0 1 0)", "termination": "Ca, with As at 0.79 Å beneath it as cut"}, "method": {"name": "r²SCAN+rVV10 on a slab, with HSE06 for the band edges that are marked so", "program": "dft", "known_error": "In our tests on ten faces, ionisation energies were on average 0.4 eV off in HSE06 and 0.8 in r²SCAN, and up to 1.1 and 1.7 too low (MgO), and seven faces' affinities 0.3 and 0.4 eV off on average, and up to 0.9 and 1.2; the surface energy is untested."}, "notes": ["The cut isn't flat, but goes round some atoms.", "The cut breaks 16.4 Ca–As (2.99 to 3.16 Å) bonds per nm², for the two new faces together.", "The slab is bare and stoichiometric. A learned potential (PET-OMat) chose its cut and starting positions, from which r²SCAN+rVV10 relaxed it, with its middle held. A reconstruction may have been missed.", "The values leave out spin–orbit coupling."], "caution": "The crystal's structure or ground state is in some doubt; see the notes after the results.", "structure": {"cell": {"a": 11.806, "b": 13.577, "c": 4.124}, "sites": [["Ca", "2a", 0, 0, 0], ["Ca", "4g", 0.1234, 0.2396, 0], ["Ca", "4g", 0.128, 0.5656, 0], ["Sn", "4h", 0.2141, 0.8927, 0.5], ["As", "4g", 0.1259, 0.7982, 0], ["As", "4h", 0.0674, 0.3877, 0.5], ["As", "4h", 0.1693, 0.0808, 0.5]], "relaxed_in": "r²SCAN+rVV10", "starting_structure": "a calculated one from the Materials Project", "slab": {"atoms": 52, "thickness_A": 27.2, "surface_cell": {"a": 4.12, "b": 11.81, "gamma": 90.0}}}, "values": {"surface_energy_J_per_m2": 0.8, "ionisation_energy_eV": 2.65, "electron_affinity_eV": 2.11, "ionisation_energy_hse06_eV": 2.74, "electron_affinity_hse06_eV": 1.94, "gap_at_face_eV": 0.54, "tensile_surface_stress_averaged_over_directions_N_per_m": 0.5, "outer_atoms_move_out_from_slab_middle_A": {"Ca": -0.04}}, "ground_state": {"method": "r²SCAN+rVV10", "program": "dft", "energy_above_hull_meV_per_atom": 0, "magnetic_order": "none"}, "notes_on_the_results": {"notes": ["The remaining notes are on the crystal's structure and ground state.", "At its size, the gap in r²SCAN+rVV10 is typically 20 to 40% too narrow, by our tests, and can be under half the real one."]}, "run_times": {"this_property": ["The learned potential PET-OMat, first guess at the structure, which DFT may not use (26 atoms): 10 s on 4 vCPUs (Intel Xeon).", "The learned potential PET-OMat, screening and relaxations of candidate slabs, 3 runs (at most 128 atoms): from 68 s (1 face) to 5.5 min (14 faces) on 16 vCPUs, summing to 7.9 min.", "r²SCAN+rVV10 relaxation in a fixed cell, 6 runs (cell with vacuum): from 35 s (26 atoms, 12 k-points, 6 steps) to 2.8 min (78 atoms, 12 k-points, 7 steps) on 16 vCPUs (AMD EPYC), summing to 10 min.", "r²SCAN+rVV10 single point, 11 runs: from 17 s (26 atoms, 63 k-points) to 2.0 min (104 atoms, 12 k-points, cell with vacuum) on 16 vCPUs (AMD EPYC), summing to 8.1 min.", "r²SCAN+rVV10 single point (26 atoms, 8 k-points, cell with vacuum): 41 s on 4 vCPUs (AMD EPYC).", "r²SCAN+rVV10 single point with band energies, 4 runs: from 15 s (26 atoms, 32 k-points, bands at 1 k-point) to 5.0 min (104 atoms, 12 k-points, bands at 14 k-points, cell with vacuum) on 16 vCPUs (AMD EPYC), summing to 11 min.", "r²SCAN+rVV10 single point with band energies (26 atoms, 24 k-points, bands at 1 k-point): 30 s on 4 vCPUs (AMD EPYC).", "HSE06 single point with band energies (26 atoms, 24 k-points, bands at 7 k-points): 41 s on 32 vCPUs (AMD EPYC).", "HSE06 single point, 3 runs (cell with vacuum): from 82 s (26 atoms, 8 k-points) to 3.0 min (52 atoms, 4 k-points) on 16 vCPUs (AMD EPYC), summing to 7.1 min.", "Together these used 12 vCPU-hours.", "These runs were for 3 cuts of its faces together."]}}